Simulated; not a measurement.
{"formula": "ThZr2F12", "space_group": "C2/m", "property": "band gap under pressure", "method": {"name": "r²SCAN, from cells of slightly less and more volume with the shape and atoms relaxed, at 0 K", "program": "dft", "known_error": "In our tests of r²SCAN on nine mostly stiff crystals without moments, the gap's dE/d ln V was on average 1.0 eV from the measured one and its dE/dP 7 meV per GPa, though a soft crystal's error per GPa can be many times that."}, "notes": ["The slopes leave out spin–orbit coupling, which can change them.", "The remaining notes are on the crystal's structure and ground state.", "The gap of a halide in r²SCAN is typically 25 to 35% too narrow, by our tests."], "caution": "Some of these results are doubtful; see the notes after them.", "structure": {"cell": {"a": 12.583, "b": 10.548, "c": 7.878, "beta": 127.99}, "sites": [["Th", "4g", 0, 0.2216, 0], ["Zr", "4i", 0.189, 0, 0.5706], ["Zr", "4i", 0.3514, 0, 0.2266], ["F", "2a", 0, 0, 0], ["F", "2c", 0, 0, 0.5], ["F", "4h", 0, 0.3882, 0.5], ["F", "4i", 0.2226, 0, 0.8606], ["F", "4i", 0.2881, 0, 0.4286], ["F", "8j", 0.0668, 0.3734, 0.8659], ["F", "8j", 0.08, 0.139, 0.3365], ["F", "8j", 0.1834, 0.3515, 0.2802], ["F", "8j", 0.212, 0.1441, 0.1123]], "relaxed_in": "r²SCAN", "starting_structure": "a measured one from the Crystallography Open Database"}, "values": {"gap_slope_with_pressure_meV_per_GPa": 47.1, "gap_slope_with_log_volume_eV": -5.04, "least_direct_gap_slope_with_log_volume_eV": null, "hydrostatic_bulk_modulus_GPa": 107}, "ground_state": {"method": "r²SCAN", "program": "dft", "energy_above_hull_meV_per_atom": 1, "band_gap_eV": 6.46, "band_gap_with_spin_orbit_eV": 6.47, "magnetic_order": "none"}, "notes_on_the_results": {"notes": ["With 2% less and more volume (steps of 0.02 in ln V), and the shape and atoms relaxed, the pressure changes by +2.21 and −2.08 GPa, which is a bulk modulus of 107 GPa. Each 1% of volume changes a by 0.29%, b by 0.37% and c by 0.29%, and the angles too.", "The r²SCAN gap changes by +98 meV when squeezed and by −104 meV when stretched, so dE/d ln V is −5.04 eV and dE/dP is 47.1 meV per GPa.", "The least direct gap changes by +88 meV when squeezed and by −98 meV when stretched. Those make no single slope. The squeezed side alone gives a dE/d ln V of −4.41 eV and the stretched side −4.90, and neither counts as a result."]}, "run_times": {"this_property": ["r²SCAN relaxation in a fixed cell, 7 runs (30 atoms, 100 k-points): from 20 s (4 steps) to 44 s (5 steps) on 16 vCPUs (AMD EPYC), summing to 3.9 min.", "r²SCAN single point with band energies, 3 runs (30 atoms, 3×3×3 k-mesh, bands at 51 k-points): 14 to 15 s each on 16 vCPUs (AMD EPYC), summing to 43 s.", "Together these used 74 vCPU-minutes."]}}